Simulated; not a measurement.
{"formula": "C", "space_group": "Fd-3m", "property": "a dopant's or impurity's charge states, levels and formation energy", "of": {"defect": "Gd on C's site"}, "series": ["Guests on C's site in C (Fd-3m)", "Gd on C's site in different crystals"], "results": {"r²SCAN": {"method": {"name": "r²SCAN supercell at one k-point, searched from several starting structures in PBEsol, corrected for its size, and set against HSE06's band edges, with the energies of the states that are stable or nearly so from a larger supercell of 280 atoms, with the 4f electrons of Gd held in the core, as many as Gd³⁺ has", "program": "VASP 6.6.1 for the supercells and the alignment of the band edges, and our DFT code for the host's permittivities, gap in HSE06 and competing phases, with our own scripts for the search, the relaxations and the size correction", "known_error": "As it's run here, 23 levels of single acceptors were 0.20 eV from measured ones on average, or 48% of their mean depth, and mostly too deep. It gave no value for 1 more, which may be the harder ones. The tests of the method as it's run here weren't blind: the calculation, and our rules for which values count, were refined after results on those cases had been seen, though nothing was fitted to them. With earlier builds and no larger supercell, a blind test missed our pass mark on 15 acceptors, whose depths were 0.20 eV from measured ones on average (75% of the mean depth), and mostly too large. Any level at which the 4f shell of Gd gains or loses an electron is missing, and so is any charge that needs one. Formation energies were checked only for 8 interstitial 3d metals in Si, and were 0.43 eV (16%) from measured ones on average, and mostly too low.", "formation_energies": "They are VASP's, all raised by 0.02 eV, which is our DFT code's difference from it on single points at a charge of −1, each with its own elements. That is because VASP's PAW files here are lighter. At a charge of +1 the shifted energy still lies about 0.13 eV below our DFT code's."}, "values": {"host_band_gap_in_HSE06_eV": 5.3, "stable_charges": [2, 1, 0, -1], "transition_levels": [{"charges": "+2/+1", "above_valence_band_eV": 0.42, "below_conduction_band_eV": 4.87}, {"charges": "+1/0", "above_valence_band_eV": 1.41, "below_conduction_band_eV": 3.89}, {"charges": "0/-1", "above_valence_band_eV": 2.48, "below_conduction_band_eV": 2.82}], "formation_energy_with_fermi_level_at_valence_band_top_eV": {"+3": 17.82, "+2": 17.14, "+1": 17.56, "0": 18.97, "-1": 21.45}, "formation_energy_with_fermi_level_in_mid_gap_eV": 18.8, "growth_for_these_energies": {"favours_the_defect": "most", "chemical_potentials_from_elements_at_0_K_eV": {"Gd": -1.3, "C": 0.12}, "in_equilibrium_with": ["solid GdC₂ from our own calculations"]}, "unpaired_electrons_outside_4f_shells": {"+2": 1, "+1": null, "0": 1, "-1": 0}, "capture_of_a_carrier": {"charge_before": 0, "captures": "electron", "zero_phonon_line_eV": 2.82, "relaxation_energy_eV": 0.39, "mean_phonon_energy_meV": 67, "huang_rhys_factor": 5.8, "classical_barrier_to_nonradiative_capture_eV": 3.84, "emission_peak_if_radiative_eV": 2.43, "emission_width_at_300_K_eV": 0.41}}, "bader_charges": {"method": "Bader's partition of r²SCAN's density in our DFT code, on VASP's structures and spins, in units of e. They are usually much smaller than formal charges.", "by_the_cell's_charge": {"+2": {"guest": 1.57, "atom_that_it_replaces": 0.0, "nearest_neighbours": [{"element": "C", "count": 4, "mean_charge": -0.28, "in_the_perfect_crystal": 0.0}]}, "+1": {"guest": 1.53, "atom_that_it_replaces": 0.0, "nearest_neighbours": [{"element": "C", "count": 4, "mean_charge": -0.29, "in_the_perfect_crystal": 0.0}]}, "0": {"guest": 1.51, "atom_that_it_replaces": 0.0, "nearest_neighbours": [{"element": "C", "count": 4, "mean_charge": -0.31, "in_the_perfect_crystal": 0.0}]}, "−1": {"guest": 1.43, "atom_that_it_replaces": 0.0, "nearest_neighbours": [{"element": "C", "count": 4, "mean_charge": -0.33, "in_the_perfect_crystal": 0.0}]}}}, "second_code": {"method": "Our DFT code repeated the stable states in r²SCAN as single points on VASP's structures and spins, with its own PAW files and its own energies of the elements. It then searched each for a lower electronic state, with the spin free and the atoms held. The structures, the band edges, any change in a larger supercell and any hydrogen-like estimate are taken from the first calculation, so those aren't checked.", "levels_above_valence_band": {"(+2/+1)": {"VASP_eV": 0.42, "dft_eV": 0.45, "difference_as_percent_of_the_gap": 0.5}, "(+1/0)": {"VASP_eV": 1.41, "dft_eV": 1.37, "difference_as_percent_of_the_gap": -0.8}, "(0/−1)": {"VASP_eV": 2.48, "dft_eV": 2.39, "difference_as_percent_of_the_gap": -1.6}}, "formation_energy_from_the_elements_in_mid_gap": {"VASP_eV": 17.36, "dft_eV": 17.39, "difference_as_percent": 0.1}, "search_by_charge": {"+2": "It found no state more than 0.05 eV lower.", "+1": "It found no state more than 0.05 eV lower.", "0": "It found no state more than 0.05 eV lower.", "−1": "It found no state more than 0.05 eV lower."}}, "g0w0": {"method": "Our DFT code ran G₀W₀ from r²SCAN, without spin–orbit coupling, on the host's own cell, with a k-mesh of 6×6×6, and on the defect's closed shells, with the supercell's 128 sites and one k-point. A closed shell's quasiparticle gives the level with the atoms held, and our own code corrects that for the cell's size, taking its charge as a point. VASP's energy of the relaxation that follows is added where an electron leaves, and subtracted where one arrives. A level that takes several electrons at once is the mean of its steps. These levels weren't converged in the cell's size or checked against measurements, and a d or f level can depend strongly on the functional from which G₀W₀ starts.", "host's_gap_eV": 5.78, "levels": {"(+2/+1)": {"r²SCAN's_level_as_percent_of_HSE06's_gap": 8, "G₀W₀'s_level_above_its_valence_band_eV": 0.68, "as_percent_of_its_gap": 12, "steps": [{"from_charge": 1, "to_charge": 2, "G₀W₀'s_level_with_the_atoms_held_eV": 0.38, "r²SCAN's_relaxation_energy_in_the_first_supercell_eV": 0.29, "change_in_a_larger_supercell_eV": 0.01}]}, "(+1/0)": {"r²SCAN's_level_as_percent_of_HSE06's_gap": 27, "G₀W₀'s_level_above_its_valence_band_eV": 1.46, "as_percent_of_its_gap": 25, "steps": [{"from_charge": 1, "to_charge": 0, "G₀W₀'s_level_with_the_atoms_held_eV": 1.89, "r²SCAN's_relaxation_energy_in_the_first_supercell_eV": 0.21, "change_in_a_larger_supercell_eV": -0.21}]}, "(0/−1)": {"r²SCAN's_level_as_percent_of_HSE06's_gap": 47, "G₀W₀'s_level_above_its_valence_band_eV": 2.64, "as_percent_of_its_gap": 46, "steps": [{"from_charge": -1, "to_charge": 0, "G₀W₀'s_level_with_the_atoms_held_eV": 2.73, "r²SCAN's_relaxation_energy_in_the_first_supercell_eV": 0.36, "change_in_a_larger_supercell_eV": -0.46}]}}}}, "HSE06": {"method": {"name": "HSE06 supercell at one k-point, with the atoms relaxed from where r²SCAN left them after a search in PBEsol, and also from where the other hybrid did, and corrected for its size, with r²SCAN's changes of energy in a larger supercell of 280 atoms, with the 4f electrons of Gd held in the core, as many as Gd³⁺ has", "program": "Our DFT code, after the semilocal runs in VASP 6.6.1, with our own scripts for the search, the relaxations and the size correction", "known_error": "As it's run here, 22 levels of single acceptors were 0.12 eV from measured ones on average, or 29% of their mean depth. It gave no value for 2 more, which may be the harder ones. The tests of the method as it's run here weren't blind: the calculation, and our rules for which values count, were refined after results on those cases had been seen, though nothing was fitted to them. Any level at which the 4f shell of Gd gains or loses an electron is missing, and so is any charge that needs one."}, "values": {"host_band_gap_eV": 5.3, "stable_charges": [2, 1, 0, -1], "transition_levels": [{"charges": "+2/+1", "above_valence_band_eV": 0.3, "below_conduction_band_eV": 4.99}, {"charges": "+1/0", "above_valence_band_eV": 1.12, "below_conduction_band_eV": 4.18}, {"charges": "0/-1", "above_valence_band_eV": 2.28, "below_conduction_band_eV": 3.01}], "capture_of_a_carrier": {"charge_before": 0, "captures": "electron", "zero_phonon_line_eV": 3.01, "relaxation_energy_eV": 0.42, "mean_phonon_energy_meV": 68, "huang_rhys_factor": 6.1, "classical_barrier_to_nonradiative_capture_eV": 4.04, "emission_peak_if_radiative_eV": 2.6, "emission_width_at_300_K_eV": 0.43}}}, "DD-RSH-CAM": {"method": {"name": "DD-RSH-CAM supercell at one k-point, with the atoms relaxed from where r²SCAN left them after a search in PBEsol, and also from where the other hybrid did, and corrected for its size, with r²SCAN's changes of energy in a larger supercell of 280 atoms, with the 4f electrons of Gd held in the core, as many as Gd³⁺ has", "program": "Our DFT code, after the semilocal runs in VASP 6.6.1, with our own scripts for the search, the relaxations and the size correction", "known_error": "As it's run here, 20 levels of single acceptors were 0.53 eV from measured ones on average, or 122% of their mean depth, and mostly too deep. We count that as a miss. It gave no value for 4 more, which may be the harder ones. The tests of the method as it's run here weren't blind: the calculation, and our rules for which values count, were refined after results on those cases had been seen, though nothing was fitted to them. Any level at which the 4f shell of Gd gains or loses an electron is missing, and so is any charge that needs one."}, "values": {"host_band_gap_eV": 5.56, "stable_charges": [2, 1, 0, -1], "transition_levels": [{"charges": "+2/+1", "above_valence_band_eV": 0.49, "below_conduction_band_eV": 5.07}, {"charges": "+1/0", "above_valence_band_eV": 1.33, "below_conduction_band_eV": 4.22}, {"charges": "0/-1", "above_valence_band_eV": 2.47, "below_conduction_band_eV": 3.09}], "capture_of_a_carrier": {"charge_before": 0, "captures": "electron", "zero_phonon_line_eV": 3.09, "relaxation_energy_eV": 0.42, "mean_phonon_energy_meV": 69, "huang_rhys_factor": 6.0, "classical_barrier_to_nonradiative_capture_eV": 4.28, "emission_peak_if_radiative_eV": 2.67, "emission_width_at_300_K_eV": 0.43}}}}, "agreement": "The functionals r²SCAN, HSE06 and DD-RSH-CAM agree that this defect can turn positive (a donor level) or negative (an acceptor level), and that it is stable at a charge of +2, +1, 0 and −1. A level counts here however deep it is, and needn't dope the crystal. Of the levels that can be compared, (+1/0) differs most: r²SCAN, HSE06 and DD-RSH-CAM put it 27%, 21% and 24% of the way up their gaps, and differ by 6% of the gap. These results aren't independent: the hybrids start from r²SCAN's structures and spins, or from each other's, and try no other charge, and r²SCAN takes HSE06's band edges.", "formation_energy_from_the_elements_in_mid_gap": {"about": "The guest comes from its element at 0 K, and any atom that it replaces returns to its own, so no compound limits their chemical potentials. The Fermi level is in the middle of HSE06's gap, and each method has its own lowest charge there. The elements have r²SCAN's structures and magnetic orders in each method, but for weak moments and moves worth under 0.05 eV, and any change that r²SCAN found in a larger supercell is added in each. Unless it's noted otherwise, the r²SCAN and rev-vdW-DF2 values are VASP's, shifted by our DFT code's difference from it on single points in r²SCAN. The HSE06 value comes from the same code and supercells as its levels, with no dispersion forces. The rev-vdW-DF2 value comes from single points in VASP on r²SCAN's structures and spins, at each charge within 0.5 eV of the lowest in r²SCAN. HSE06's and rev-vdW-DF2's formation energies haven't been checked against measurements. The 4f electrons of Gd are held in the core, in the metal too, which may move all these values alike by some tenths of an eV.", "r²SCAN": {"program": "VASP, shifted towards our DFT code", "charge": -1, "energy_eV": 17.39}, "HSE06": {"program": "our DFT code", "charge": -1, "energy_eV": 17.48, "by_charge_with_fermi_level_at_valence_band_top_eV": {"+2": 16.42, "+1": 16.72, "0": 17.84, "−1": 20.12}}, "rev-vdW-DF2": {"program": "VASP, shifted towards our DFT code", "charge": -1, "energy_eV": 17.0}, "agreement": {"on_the_sign": "they agree", "spread_eV": 0.48, "spread_as_percent_of_the_mean_size": 3}}, "explaining_quantities": {"about": "These are for the first supercell, and the charges that came out stable, except those whose energy is only an estimate. Each functional relaxes from the last one's structure, and stops once it's predicted to gain under 8 meV more (16 in r²SCAN, after its first step), so distances may be a few hundredths of an Å off its own minimum, or still the last one's. One k-point can split bonds that should be equal, by as much as 6% for a soft centre in a narrow gap, and so a splitting of that size doesn't show a real distortion. A guest's move off its site may be false too. Orbitals are Kohn–Sham ones at the supercell's one k-point, which misses the band edges, and count from that functional's own valence-band top with no correction for the cell's charge, so they aren't transition levels. The nearest atoms needn't all be bonded.", "host_band_edges_on_r²SCAN's_structure_with_the_mean_potentials_aligned": {"r²SCAN": {"valence_band_top_eV": 0.0, "conduction_band_bottom_eV": 4.33}, "HSE06": {"valence_band_top_eV": -0.6, "conduction_band_bottom_eV": 4.7}}, "host_static_permittivity_in_r²SCAN_principal_values": [5.8, 5.8, 5.8], "r²SCAN": {"moments_and_shares": "within VASP's atomic spheres", "nearest_atoms_of_the_replaced_atom_Å": {"C": [1.54, 1.54, 1.54, 1.54]}, "by_charge": {"+2": {"nearest_atoms_Å": {"C": [1.94, 1.94, 2.08, 2.08, 2.37, 2.37, 2.37, 2.38]}, "guest_off_its_site_Å": 0.33, "largest_move_of_a_host_atom_Å": 0.57, "the_cell's_moment_μB": 1, "moment_on_the_guest_μB": 0.2, "highest_filled_orbital": {"eV": 0.23, "percent_on_the_guest": 37}, "lowest_empty_orbital": {"eV": 0.84, "percent_on_the_guest": 31}}, "+1": {"is_settled": false, "nearest_atoms_Å": {"C": [1.93, 1.98, 2.01, 2.05, 2.36]}, "guest_off_its_site_Å": 0.3, "largest_move_of_a_host_atom_Å": 0.65, "the_cell's_moment_μB": 0, "highest_filled_orbital": {"eV": 0.56, "percent_on_the_guest": 30}, "lowest_empty_orbital": {"eV": 1.44, "percent_on_the_guest": 36}}, "0": {"nearest_atoms_Å": {"C": [1.95, 1.95, 2.05, 2.05, 2.4, 2.4, 2.41, 2.41]}, "guest_off_its_site_Å": 0.3, "largest_move_of_a_host_atom_Å": 0.56, "the_cell's_moment_μB": 1, "moment_on_the_guest_μB": 0.3, "highest_filled_orbital": {"eV": 1.29, "percent_on_the_guest": 29}, "lowest_empty_orbital": {"eV": 2.25, "percent_on_the_guest": 38}}, "-1": {"nearest_atoms_Å": {"C": [1.97, 1.97, 1.99, 2.0]}, "guest_off_its_site_Å": 0.1, "largest_move_of_a_host_atom_Å": 0.48, "the_cell's_moment_μB": 0, "highest_filled_orbital": {"eV": 1.85, "percent_on_the_guest": 40}, "lowest_empty_orbital": {"eV": 4.97, "percent_on_the_guest": 15}}}}, "HSE06": {"moments_and_shares": "Hirshfeld's and Voronoi's, in our DFT code", "nearest_atoms_of_the_replaced_atom_Å": {"C": [1.54, 1.54, 1.54, 1.54]}, "by_charge": {"+2": {"nearest_atoms_Å": {"C": [1.93, 1.94, 2.07, 2.07, 2.37, 2.38, 2.38, 2.38]}, "guest_off_its_site_Å": 0.34, "largest_move_of_a_host_atom_Å": 0.57, "the_cell's_moment_μB": 1, "moment_on_the_guest_μB": 0.11, "highest_filled_orbital": {"eV": 0.37, "percent_on_the_guest": 14}, "lowest_empty_orbital": {"eV": 1.5, "percent_on_the_guest": 9}}, "+1": {"nearest_atoms_Å": {"C": [1.91, 1.96, 2.01, 2.05, 2.35]}, "guest_off_its_site_Å": 0.31, "largest_move_of_a_host_atom_Å": 0.64, "the_cell's_moment_μB": 0, "highest_filled_orbital": {"eV": 0.72, "percent_on_the_guest": 10}, "lowest_empty_orbital": {"eV": 2.08, "percent_on_the_guest": 12}}, "0": {"nearest_atoms_Å": {"C": [1.94, 1.94, 2.04, 2.04, 2.4, 2.4, 2.41, 2.41]}, "guest_off_its_site_Å": 0.3, "largest_move_of_a_host_atom_Å": 0.55, "the_cell's_moment_μB": 1, "moment_on_the_guest_μB": 0.16, "highest_filled_orbital": {"eV": 1.4, "percent_on_the_guest": 8}, "lowest_empty_orbital": {"eV": 2.97, "percent_on_the_guest": 14}}, "-1": {"nearest_atoms_Å": {"C": [1.97, 1.97, 2.0, 2.0]}, "guest_off_its_site_Å": 0.09, "largest_move_of_a_host_atom_Å": 0.48, "the_cell's_moment_μB": 0, "highest_filled_orbital": {"eV": 1.9, "percent_on_the_guest": 15}, "lowest_empty_orbital": {"eV": 5.92, "percent_on_the_guest": 6}}}}, "DD-RSH-CAM": {"moments_and_shares": "Hirshfeld's and Voronoi's, in our DFT code", "nearest_atoms_of_the_replaced_atom_Å": {"C": [1.54, 1.54, 1.54, 1.54]}, "by_charge": {"+2": {"nearest_atoms_Å": {"C": [1.94, 1.94, 2.07, 2.07, 2.37, 2.38, 2.38, 2.39]}, "guest_off_its_site_Å": 0.33, "largest_move_of_a_host_atom_Å": 0.58, "the_cell's_moment_μB": 1, "moment_on_the_guest_μB": 0.11, "highest_filled_orbital": {"eV": 0.38, "percent_on_the_guest": 14}, "lowest_empty_orbital": {"eV": 1.9, "percent_on_the_guest": 10}}, "+1": {"nearest_atoms_Å": {"C": [1.94, 1.96, 2.02, 2.05, 2.36]}, "guest_off_its_site_Å": 0.28, "largest_move_of_a_host_atom_Å": 0.63, "the_cell's_moment_μB": 0, "highest_filled_orbital": {"eV": 0.76, "percent_on_the_guest": 13}, "lowest_empty_orbital": {"eV": 2.43, "percent_on_the_guest": 10}}, "0": {"nearest_atoms_Å": {"C": [1.94, 1.94, 2.04, 2.04, 2.41, 2.41, 2.41, 2.41]}, "guest_off_its_site_Å": 0.3, "largest_move_of_a_host_atom_Å": 0.55, "the_cell's_moment_μB": 1, "moment_on_the_guest_μB": 0.16, "highest_filled_orbital": {"eV": 1.4, "percent_on_the_guest": 7}, "lowest_empty_orbital": {"eV": 3.36, "percent_on_the_guest": 14}}, "-1": {"nearest_atoms_Å": {"C": [1.97, 1.97, 2.0, 2.01]}, "guest_off_its_site_Å": 0.09, "largest_move_of_a_host_atom_Å": 0.48, "the_cell's_moment_μB": 0, "highest_filled_orbital": {"eV": 1.88, "percent_on_the_guest": 15}, "lowest_empty_orbital": {"eV": 6.18, "percent_on_the_guest": 6}}}}}, "structure": {"host": {"relaxed_in": "r²SCAN", "relaxed_by": "our DFT code", "origin_choice": 2, "cell": {"a": 3.56}, "sites": [["C", "8a", 0.125, 0.125, 0.125]], "starting_structure": "a measured one from the Crystallography Open Database"}, "defect_in_r²SCAN": {"supercell_vectors_Å": [[7.119, -7.119, 0.0], [7.119, 0.0, 7.119], [0.0, -7.119, 7.119]], "the_16_nearest_atoms_from_the_guest_by_charge_Å": {"+2": [["C", -0.79, 1.26, 1.25], ["C", -0.79, -1.25, -1.26], ["C", 1.44, -1.07, 1.06], ["C", 1.43, 1.07, -1.06], ["C", -1.48, 0.05, 1.85], ["C", -1.48, -0.05, -1.85], ["C", -1.48, -1.85, -0.05], ["C", -1.48, 1.85, 0.05], ["C", 0.35, -1.8, 1.8], ["C", 0.35, 1.8, -1.8], ["C", -2.34, -0.87, 0.87], ["C", -2.34, 0.88, -0.88], ["C", 0.35, 1.87, 1.86], ["C", 0.35, -1.87, -1.87], ["C", 2.14, 0.0, 1.8], ["C", 2.14, 0.0, -1.81]], "+1, not settled": [["C", -0.99, 1.22, 1.11], ["C", -0.79, -1.24, -1.32], ["C", 1.37, -1.19, 0.86], ["C", 1.34, 0.94, -1.23], ["C", -1.62, 0.0, 1.72], ["C", -1.61, 1.8, -0.1], ["C", -1.55, -1.89, -0.19], ["C", 0.21, 1.8, 1.71], ["C", -1.54, -0.1, -1.97], ["C", 0.28, -1.88, 1.64], ["C", 0.27, 1.72, -1.95], ["C", 2.05, -0.1, 1.63], ["C", 2.05, 1.72, -0.18], ["C", -2.43, -0.93, 0.73], ["C", -2.43, 0.82, -1.02], ["C", -0.64, -0.94, 2.52]], "0": [["C", -0.87, 1.23, 1.23], ["C", -0.87, -1.24, -1.23], ["C", 1.41, 1.05, -1.05], ["C", 1.41, -1.06, 1.05], ["C", -1.54, -0.05, -1.85], ["C", -1.54, 1.85, 0.05], ["C", -1.54, 0.04, 1.85], ["C", -1.54, -1.85, -0.04], ["C", 0.33, 1.8, -1.8], ["C", 0.33, -1.8, 1.8], ["C", 0.29, 1.85, 1.85], ["C", 0.29, -1.85, -1.85], ["C", -2.38, 0.88, -0.88], ["C", -2.38, -0.88, 0.88], ["C", 2.12, 0.01, -1.8], ["C", 2.12, -0.02, 1.81]], "-1": [["C", -1.06, -1.18, -1.16], ["C", -1.06, 1.16, 1.18], ["C", 1.24, 1.11, -1.1], ["C", 1.23, -1.12, 1.12], ["C", -1.74, -0.05, -1.82], ["C", -1.74, 1.82, 0.05], ["C", -1.73, -1.84, -0.03], ["C", -1.74, 0.03, 1.84], ["C", 0.14, 1.81, -1.81], ["C", 0.14, -1.82, 1.82], ["C", 0.07, -1.84, -1.82], ["C", 0.06, 1.82, 1.84], ["C", 1.92, 1.81, -0.02], ["C", 1.92, 0.02, -1.81], ["C", 1.92, -1.82, 0.04], ["C", 1.92, -0.04, 1.83]]}}}, "notes": {"on all the methods": ["Charges from +3 to −1 were calculated, in a supercell of 128 atoms whose images lie 10.1 Å apart. There, at one mean-value k-point, away from Γ, VASP relaxed 42 defect structures with PBEsol, and then, with r²SCAN, the best at each charge that the defect held. A relaxation stops, often at its first step in the second functional, once it is predicted to gain under 4 meV more in the first or 8 meV in the second (16 after its first step), and that gain is counted. One that runs out of steps may have up to 50 meV left. The size correction (after Kumagai and Oba) uses a static permittivity of 5.8. Of the structures in PBEsol, 24 began from random distortions, at charges of +2, +1, 0 and −1. Where PBEsol left other forms near the best there, the lowest few were relaxed in r²SCAN too. That stage found no clearly lower state that is counted.", "At a charge of −1 the larger supercell changed the energy by far more than is usual, so the two cells may have relaxed to different structures, and the energies and levels there are less sure.", "Only the nearest neighbours are listed, so longer bonds may be left out.", "Every value leaves out spin–orbit coupling, which in r²SCAN hardly changes the host's gap.", "The host was relaxed with its symmetry kept. On a coarser k-mesh that both codes took, VASP's gap with the supercell's PAW files differs from our DFT code's in HSE06 by −0.018 eV (−0.3%), and in DD-RSH-CAM by −0.009 eV (−0.2%).", "DD-RSH-CAM's share of exact exchange comes from the electronic permittivity in r²SCAN, and wasn't made self-consistent. Fitted to the screening in the random-phase approximation on r²SCAN's bands, its inverse range is 1.68 Å⁻¹.", "The search can still miss a lower structure. In 91 settled defects of a random sample, twelve further random starting structures at each charge that they held lowered the least energy at some Fermi level by over 0.1 eV in 11, in r²SCAN's first supercell. The median of those falls was 0.4 eV (17% of the gap), and the largest 1.9 eV. Counting unstable charges too, 27 of 424 states fell by over 0.1 eV. This record's values include no such further random structures.", "To scale any error here, 0.1 eV is 1.9% of this crystal's gap in HSE06. The tests and other runs of ours that the methods' notes cite mostly used earlier builds of the programs."], "on r²SCAN": ["Aligned by the mean electrostatic potential, HSE06's valence-band top lies 0.60 eV below r²SCAN's, and its conduction-band bottom 0.38 eV above r²SCAN's, whose gap is 4.33 eV with the supercell's settings. Unless it is said below, a deep level stays put while those edges move, so its depth changes by that edge's shift.", "With r²SCAN, VASP also relaxed the states that are stable or nearly so in a larger supercell, of 280 atoms whose images lie 12.8 Å apart, and corrected them likewise. That changed their energies by −0.13 eV at +2, −0.12 eV at +1, −0.34 eV at 0 and −0.79 eV at −1. The results include those changes, while the structures are the first cell's. Any other charge takes the change of the nearest one that was repeated. Counting from the valence-band top, the first cell alone gave (+2/+1) at 0.42 eV; (+1/0) at 1.62 eV; (0/−1) at 2.94 eV. A still larger cell might move (+1/0), (0/−1) and the formation energy by up to as much again, either way.", "At a charge of −1, it has 4 C at 1.97 to 2.00 Å, where C had 4 C at 1.54 Å. At a charge of 0, with one unpaired electron and 75% of the atoms' spin on one Gd and two C, it has 4 C at 1.95 to 2.05 Å, where C had 4 C at 1.54 Å, and lies 0.3 Å off the site. At a charge of +1, it has 4 C at 1.93 to 2.05 Å, where C had 4 C at 1.54 Å, and lies 0.3 Å off the site. At a charge of +2, with one unpaired electron and 70% of the atoms' spin on two C and one Gd, it has 4 C at 1.94 to 2.08 Å, where C had 4 C at 1.54 Å, and lies 0.3 Å off the site.", "At a charge of 0 the defect can capture an electron from the conduction-band bottom, which frees 2.82 eV. The atoms then move, by 2.5 amu^½ Å in mass-weighted distance, and give 0.39 eV to phonons, so the emission peaks at 2.43 eV. That relaxation includes its change of +0.04 eV from the first supercell to the larger one in r²SCAN, since that cell changed the two charges' energies unequally. By the forces that set off that motion, the phonons' mean energy is 67 meV, and so the Huang–Rhys factor is 5.8. That makes the band 0.38 eV wide at half its height in the cold, and 0.41 eV at 300 K. The two states' parabolas cross 3.8 eV up, which is the classical barrier to capture without light. Any error in HSE06's gap passes into these energies. Stiff modes rule the phonons' mean energy, so the Huang–Rhys factor is a lower bound. This isn't the light of a transition within Gd's own d or f shells, which wasn't calculated. In our tests of an earlier version of this method in GaN, emission peaks were 0.15 to 0.9 eV too low, or 4 to 26% of its gap.", "The spin isn't settled, since in the first supercell, with two unpaired electrons the charge of +1 lies only about 0.10 eV higher than with none. The 4f electrons of Gd are held in the core, so any band edge, level or trapping that they would bring is left out.", "The supercell's shape and volume were held, and the strain around this Gd reaches its images, so the formation energies may be too high or too low.", "At a charge of +3, where it isn't stable, the last carriers may be the band's own, which only so small a cell holds near the defect. The size correction reaches 3.5 eV in the first supercell, so the energy at a charge of +3 and +2 is less sure. The level (+2/+1) lies inside r²SCAN's own valence band, and would leave the gap if it moved with that edge to HSE06's. HSE06 often makes so wide a gap too narrow, by a few tenths of an eV or, in the widest, by over 2 eV, so levels may lie further from one edge or both than is given, and one just inside the true gap may be missed. The edges' error also passes into the formation energies of charged states, and of those with a shallow or localised carrier.", "The chemical potentials rest on energies at 0 K in r²SCAN, by our DFT code, of the elements, the host and any competing phases, each relaxed within its symmetry and searched for lower magnetic states in small cells. Those phases were picked from lists of known and predicted crystals by earlier calculations and learned potentials' estimates, so one may have been missed. Unmeasured cells that seem to be only the host with a little of the guest weren't counted.", "Carbon's chemical potential is diamond's own, counted from graphite.", "In our DFT code's runs too the 4f electrons of Gd were held in the core, which can put a potential that is counted from the metal some tenths of an eV off."], "on HSE06": ["Our DFT code then relaxed the perfect cell and eight of the defect's structures in HSE06, on the same lattice. The perfect cell's atoms hardly moved. The valence-band top is the perfect cell's highest level, moved by HSE06's step from its k-point to the true top, and the gap of 5.3 eV is HSE06's by our DFT code.", "At each structure's end our DFT code searched for a lower electronic state, with the net spin free. The atoms were held in that search, so it can miss a state that is lower only once they have moved. At a charge of +3 the state that counts is that search's, with opposed moments and no net spin, and lies 0.05 eV below the state with two unpaired electrons from which the search began, which is part of its gain on relaxing.", "At a charge of +1 the defect was also relaxed from the structure and spin that it has in DD-RSH-CAM, which gave no clearly lower state that it holds tightly.", "With r²SCAN, VASP also relaxed the states that are stable or nearly so in a larger supercell, of 280 atoms whose images lie 12.8 Å apart, and corrected them likewise. That changed their energies by −0.13 eV at +2, −0.12 eV at +1, −0.34 eV at 0 and −0.79 eV at −1. HSE06 wasn't run in that cell, and its energies at those charges are given the same changes. A still larger cell might move a level by up to as much again, either way. Any other charge takes the change of the nearest one that was repeated.", "As the Fermi level rises through the gap, the defect's charge goes from +2 to +1, then 0, then −1. (+2/+1) lies 0.30 eV above the valence-band top and 4.99 eV below the conduction-band bottom. (+1/0) lies 1.12 eV above the valence-band top and 4.18 eV below the conduction-band bottom. (0/−1) lies 2.28 eV above the valence-band top and 3.01 eV below the conduction-band bottom.", "Counting from the valence-band top, the study from r²SCAN's energies, in the same gap, has (+2/+1) at 0.43 eV; (+1/0) at 1.41 eV; (0/−1) at 2.48 eV.", "At a charge of −1, it has 4 C at 1.97 to 2.00 Å, where C had 4 C at 1.54 Å. At a charge of 0, with one unpaired electron and 62% of the atoms' spin on two C and one Gd, it has 4 C at 1.94 to 2.04 Å, where C had 4 C at 1.54 Å, and lies 0.3 Å off the site. At a charge of +1, it has 4 C at 1.91 to 2.05 Å, where C had 4 C at 1.54 Å, and lies 0.3 Å off the site. At a charge of +2, with one unpaired electron and 61% of the atoms' spin on four C and one Gd, it has 4 C at 1.93 to 2.07 Å, where C had 4 C at 1.54 Å, and lies 0.3 Å off the site.", "The defect's own relaxation in HSE06 gained 0.07 eV at +3, 0.01 eV at +2, 0.01 eV at +1, 0.01 eV at 0 and 0.01 eV at −1.", "At a charge of 0 the defect can capture an electron from the conduction-band bottom, which frees 3.01 eV. The atoms then move, by 2.6 amu^½ Å in mass-weighted distance, and give 0.42 eV to phonons, so the emission peaks at 2.60 eV. That relaxation includes its change of +0.04 eV from the first supercell to the larger one in r²SCAN, since that cell changed the two charges' energies unequally. By the forces that set off that motion, the phonons' mean energy is 68 meV, and so the Huang–Rhys factor is 6.1. That makes the band 0.40 eV wide at half its height in the cold, and 0.43 eV at 300 K. The two states' parabolas cross 4.0 eV up, which is the classical barrier to capture without light. Any error in HSE06's gap passes into these energies. Stiff modes rule the phonons' mean energy, so the Huang–Rhys factor is a lower bound. This isn't the light of a transition within Gd's own d or f shells, which wasn't calculated. This hybrid's light, as it's calculated here, wasn't checked against measurement.", "The 4f electrons of Gd are held in the core, so any band edge, level or trapping that they would bring is left out.", "HSE06 often makes so wide a gap too narrow, by a few tenths of an eV or, in the widest, by over 2 eV, so levels may lie further from one edge or both than is given, and one just inside the true gap may be missed."], "on DD-RSH-CAM": ["Our DFT code then relaxed the perfect cell and eight of the defect's structures in DD-RSH-CAM, on the same lattice. The perfect cell's atoms hardly moved. The valence-band top is the perfect cell's highest level, moved by DD-RSH-CAM's step from its k-point to the true top, and the gap of 5.6 eV is DD-RSH-CAM's by our DFT code. DD-RSH-CAM's share of exact exchange falls from 100% at short range to 17% at long range, which is the inverse of the crystal's electronic permittivity, and is half way between at 0.3 Å.", "At each structure's end our DFT code searched for a lower electronic state, with the net spin free. The atoms were held in that search, so it can miss a state that is lower only once they have moved. At a charge of +3 the state that counts is that search's, with opposed moments and no net spin, and lies 0.05 eV below the state with two unpaired electrons from which the search began, which is part of its gain on relaxing. At a charge of +1 the state that counts is that search's, with opposed moments and no net spin, and lies 0.04 eV below the state with no net spin from which the search began, which is part of its gain on relaxing.", "At a charge of +1 the defect was also relaxed from the structure and spin that it has in HSE06, which gave no clearly lower state that it holds tightly.", "With r²SCAN, VASP also relaxed the states that are stable or nearly so in a larger supercell, of 280 atoms whose images lie 12.8 Å apart, and corrected them likewise. That changed their energies by −0.13 eV at +2, −0.12 eV at +1, −0.34 eV at 0 and −0.79 eV at −1. DD-RSH-CAM wasn't run in that cell, and its energies at those charges are given the same changes. A still larger cell might move a level by up to as much again, either way. Any other charge takes the change of the nearest one that was repeated.", "As the Fermi level rises through the gap, the defect's charge goes from +2 to +1, then 0, then −1. (+2/+1) lies 0.49 eV above the valence-band top and 5.07 eV below the conduction-band bottom. (+1/0) lies 1.33 eV above the valence-band top and 4.22 eV below the conduction-band bottom. (0/−1) lies 2.47 eV above the valence-band top and 3.09 eV below the conduction-band bottom.", "Counting from the valence-band top, the study from r²SCAN's energies, in HSE06's gap of 5.3 eV, has (+2/+1) at 0.43 eV; (+1/0) at 1.41 eV; (0/−1) at 2.48 eV. That puts (+2/+1) 4.87 eV, (+1/0) 3.89 eV and (0/−1) 2.82 eV below HSE06's conduction-band bottom.", "At a charge of −1, it has 4 C at 1.97 to 2.01 Å, where C had 4 C at 1.54 Å. At a charge of 0, with one unpaired electron and 62% of the atoms' spin on two C and one Gd, it has 4 C at 1.94 to 2.04 Å, where C had 4 C at 1.54 Å, and lies 0.3 Å off the site. At a charge of +1, it has 4 C at 1.94 to 2.05 Å, where C had 4 C at 1.54 Å, and lies 0.3 Å off the site. At a charge of +2, with one unpaired electron and 62% of the atoms' spin on four C and one Gd, it has 4 C at 1.94 to 2.07 Å, where C had 4 C at 1.54 Å, and lies 0.3 Å off the site.", "The defect's own relaxation in DD-RSH-CAM gained 0.07 eV at +3, 0.01 eV at +2, 0.05 eV at +1, 0.00 eV at 0 and 0.01 eV at −1.", "At a charge of 0 the defect can capture an electron from the conduction-band bottom, which frees 3.09 eV. The atoms then move, by 2.5 amu^½ Å in mass-weighted distance, and give 0.42 eV to phonons, so the emission peaks at 2.67 eV. That relaxation includes its change of +0.04 eV from the first supercell to the larger one in r²SCAN, since that cell changed the two charges' energies unequally. By the forces that set off that motion, the phonons' mean energy is 69 meV, and so the Huang–Rhys factor is 6.0. That makes the band 0.40 eV wide at half its height in the cold, and 0.43 eV at 300 K. The two states' parabolas cross 4.3 eV up, which is the classical barrier to capture without light. Any error in DD-RSH-CAM's gap passes into these energies. Stiff modes rule the phonons' mean energy, so the Huang–Rhys factor is a lower bound. This isn't the light of a transition within Gd's own d or f shells, which wasn't calculated. This hybrid's light, as it's calculated here, wasn't checked against measurement.", "The 4f electrons of Gd are held in the core, so any band edge, level or trapping that they would bring is left out."]}, "run_times": ["HSE06 single point, with a search for lower states, in our DFT code (128 atoms): 171 s on 8 vCPUs (AMD EPYC).", "HSE06 relaxation, with a search for lower states, in our DFT code (128 atoms): 70 s on 8 vCPUs (AMD EPYC).", "HSE06 band edges of the host in our DFT code (2 atoms): 4 s on 16 vCPUs (AMD EPYC).", "HSE06 relaxation, with a search for lower states, in our DFT code, 8 runs (128 atoms): 13 to 39 s each on one H200.", "DD-RSH-CAM single point, with a search for lower states, in our DFT code (128 atoms): 249 s on 8 vCPUs (AMD EPYC).", "DD-RSH-CAM relaxation, with a search for lower states, in our DFT code (128 atoms): 87 s on 8 vCPUs (AMD EPYC).", "DD-RSH-CAM band edges of the host in our DFT code (2 atoms): 5 s on 16 vCPUs (AMD EPYC).", "DD-RSH-CAM relaxation, with a search for lower states, in our DFT code, 8 runs (128 atoms): 18 to 54 s each on one H200.", "HSE06 single point, with a search for lower states, in our DFT code (128 atoms): 8 s on one H200.", "DD-RSH-CAM single point, with a search for lower states, in our DFT code (128 atoms): 11 s on one H200.", "HSE06 single point of a reference in our DFT code, 2 runs (2 to 4 atoms): 19 to 24 s each on 8 vCPUs (AMD EPYC).", "r²SCAN single point, with a search for lower states, in our DFT code, 5 runs (128 atoms): 35 to 261 s each on 8 vCPUs (AMD EPYC, Intel Xeon).", "r²SCAN single point of a reference in our DFT code, 2 runs (2 to 4 atoms): 4 s each on 8 vCPUs (AMD EPYC).", "G₀W₀ of the host in our DFT code (2 atoms): 4 s on 32 vCPUs (AMD EPYC).", "G₀W₀ of a doped supercell in our DFT code, 2 runs (128 atoms): 45 to 49 s each on 16 vCPUs (AMD EPYC)."]}